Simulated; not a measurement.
{"formula": "Zn2SnO4", "space_group": "P4_122", "property": "point defect", "of": {"defect": "Ho on Zn's site", "site": ["Zn", "4c", 0.2538, 0.2538, 0.375]}, "method": {"name": "r²SCAN supercell at one k-point, searched from several starting structures in PBEsol, corrected for its size, and set against HSE06's band edges, with the energies of the states that are stable or nearly so from a larger supercell of 280 atoms, with the 4f electrons of Ho held in the core, as many as Ho³⁺ has", "program": "VASP 6.6.1, with our DFT code for the band edges and the permittivity, and pydefect 0.10.1 for the correction", "known_error": "This sort of defect wasn't checked systematically, but donors' levels deeper than 0.1 eV were 0.4 eV from measured ones on average, and anion vacancies' 0.6 eV; any level at which the 4f shell of Ho gains or loses an electron is missing, and so is any charge that needs one; formation energies were 0.5 eV off for Schottky and Frenkel pairs, nearly all in halides, and a like calculation of neutral oxygen vacancies was 0.8 eV off; those tests had no larger supercell."}, "notes": ["Only the nearest neighbours are listed, so longer bonds may be left out. An element's sites are numbered in the order in which the structure lists them. HSE06 often makes so wide a gap too narrow, by a few tenths of an eV or, in the widest, by over 2 eV, so levels may lie further from one edge or both than is given, and one just inside the true gap may be missed. The edges' error also passes into the formation energies of charged states, and of those with a shallow or localised carrier.", "The remaining notes are on the crystal's structure and ground state.", "The gap of an oxide of Zn, Cd, In or tetravalent Sn in r²SCAN is often half the real one."], "caution": "Some of these results are doubtful; see the notes after them.", "structure": {"cell": {"a": 6.133, "c": 8.615}, "sites": [["Zn", "4a", 0, 0.2249, 0], ["Zn", "4c", 0.2538, 0.2538, 0.375], ["Sn", "4b", 0.5, 0.234, 0], ["O", "8d", 0.0102, 0.2554, 0.7561], ["O", "8d", 0.2574, 0.4776, 0.9901]], "relaxed_in": "r²SCAN", "starting_structure": "a calculated one from the Alexandria database"}, "values": {"host_band_gap_eV": 3.26, "stable_charges": [1, 0], "transition_levels": [{"charges": "+1/0", "above_valence_band_eV": 3.23, "below_conduction_band_eV": 0.03, "kind": "shallow donor"}], "formation_energy_with_fermi_level_at_valence_band_top_eV": {"+1": -1.82, "0": 1.41}, "formation_energy_with_fermi_level_in_mid_gap_eV": -0.19, "growth_for_these_energies": {"favours_the_defect": "most", "chemical_potentials_from_elements_at_0_K_eV": {"Ho": -5.98, "Zn": -0.47}, "in_equilibrium_with": ["the phases into which the crystal would decompose, in its place", "elemental Sn", "solid ZnO from the Materials Project", "solid Ho₂Sn₂O₇ from the Materials Project"]}}, "ground_state": {"method": "r²SCAN", "program": "our DFT code", "energy_above_hull_meV_per_atom": 8, "magnetic_order": "none"}, "notes_on_the_results": {"notes": ["Charges from +1 to −1 were calculated, in a supercell of 112 atoms whose images lie 12.2 Å apart. There, at one mean-value k-point, away from Γ, VASP relaxed 19 defect structures with PBEsol, and then, with r²SCAN, the best at each charge that the defect held. A relaxation stops, often at its first step in the second functional, once it is predicted to gain under 4 meV more in the first or 8 meV in the second, and that gain is counted. One that runs out of steps may have up to 50 meV left. The size correction (after Kumagai and Oba) uses a static permittivity of 11.0. Each of two sites of Zn had its own search through the charges. The numbers here are for the site Zn2, on which the defect costs least in r²SCAN, to within 0.05 eV, at a charge of +1.", "Aligned by the mean electrostatic potential, HSE06's valence-band top lies 0.96 eV below r²SCAN's, and its conduction-band bottom 0.29 eV above r²SCAN's, whose gap is 2.01 eV with the supercell's settings. These values leave out spin–orbit coupling, which hardly changes the ground state's gap. Unless it is said below, a deep level stays put while those edges move, so its depth changes by that edge's shift.", "With r²SCAN, VASP also relaxed the states that are stable or nearly so in a larger supercell, of 280 atoms whose images lie 16.2 Å apart, and corrected them likewise. That changed their energies by −0.03 eV at +1. The results include those changes, while the structures and any other state's energy are the first cell's. Counting from the valence-band top, the first cell alone gave (+1/0) shallow, about 0.028 eV from the conduction-band bottom by a hydrogen-like model.", "The level (+1/0) is shallow: no deeper state of its electron was found by a search that began in PBEsol, and a hydrogen-like model with a calculated band mass of 0.25 free-electron masses binds it by roughly 0.028 eV.", "At a charge of +1, it has 4 O at 2.09 to 2.13 Å, where Zn had 4 O at 1.97 to 2.02 Å.", "These energies put the crystal 8 meV per atom above its competing phases of other formulas, which is within the functional's error, so it is taken as level with them, which narrows the chemical potentials' range or fixes them.", "The 4f electrons of Ho are held in the core, so any band edge, level or trapping that they would bring is left out. At a charge of −1 the extra electrons spread widely from each of the search's usual starting structures that settled in PBEsol, whose conduction band lies too low. So three distorted starting structures were relaxed again at a k-point where that band lies 0.85 eV higher. None gave a settled structure with those electrons localised in the gap. A DX centre isn't ruled out.", "The levels on the other site are only for information, and are from r²SCAN's energies in the first supercell, counted from HSE06's valence-band top. On Zn1 it costs 0.21 eV more in mid-gap, and has (+1/0) shallow, about 0.028 eV from the conduction-band bottom by a hydrogen-like model.", "O₂ is taken as no richer than at 1000 K and 1 bar, and all else is at 0 K. With the Fermi level less than 1.82 eV above the valence-band top its energy is below zero, so it would form until it had pushed the Fermi level back."]}, "run_times": {"this_property": ["Our DFT code, HSE06 single point with band energies (28 atoms, 32 k-points, bands at 2 k-points): 2.3 min on 16 vCPUs (AMD EPYC).", "Our DFT code, r²SCAN single point with band energies (28 atoms, 64 k-points, bands at 4 k-points): 20 s on 4 vCPUs (AMD EPYC).", "Our DFT code, r²SCAN DFPT Γ-point phonons, permittivity and Born charges with their ground state (28 atoms, 54 k-points, further k-points of its own for the field's response): 2.7 min on 16 vCPUs (AMD EPYC).", "pydefect, finite-size charge corrections, 18 runs: 2 to 4 s each on 4 vCPUs (AMD EPYC), summing to 53 s.", "Its runs, timed or not, include those on the perfect crystal, and any on an element, but not those behind its hull of competing phases."]}}